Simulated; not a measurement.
{"formula": "Mg2Rh5Ge", "space_group": "Pbam", "property": "optical response and colour of a metal", "method": {"name": "r²SCAN", "program": "dft", "known_error": "In our tests on 21 metals, its reflectance near 633 nm missed the measured one by 4 percentage points in the median, but by 19 to 28 in copper, TiN and AuAl₂, and in an earlier test by 38 in VN."}, "notes": ["The spectrum is that of independent particles, without local fields or spin–orbit coupling. The free electrons' damping isn't calculated, but taken as 0.1 eV. The transitions between bands are smeared by 0.1 eV, and their lifetimes, which would smooth peaks and dips, are left out.", "A reflectance is a flat surface's at normal incidence, and the colour is that of its mirror reflection in daylight. They and ε are means over polarisations. The film is free-standing and has that mean ε, and the sunlight is AM1.5G. The sphere is far smaller than the wavelength, and a value for a range is a mean over photon energy.", "The lowest plasmon is taken as the first energy at which ε₁ rises through zero with an ε₂ under 2, or under 5 if that zero is sharp. The strongest peak of energy loss can lie far higher. Over 8 eV ε₁ often grazes zero, so the plasmon can be many eV wide, and another zero could have counted. Its energy hasn't been tested against measurement."], "structure": {"cell": {"a": 5.297, "b": 10.227, "c": 4.168}, "sites": [["Mg", "4g", 0.1497, 0.1354, 0], ["Rh", "2b", 0, 0, 0.5], ["Rh", "4g", 0.1631, 0.3901, 0], ["Rh", "4h", 0.1178, 0.7376, 0.5], ["Ge", "2d", 0, 0.5, 0.5]], "relaxed_in": "r²SCAN", "starting_structure": "a calculated one from the Alexandria database"}, "values": {"unscreened_plasma_energy_of_free_electrons_eV": 2.82, "least_unscreened_plasma_energy_over_polarisations_eV": 2.75, "polarisation_of_plasmon_and_onset": "none, as they are those of the mean ε", "lowest_plasmon_eV": 19.48, "interband_onset_eV": null, "reflectance_percent": {"450 nm": 61, "550 nm": 60, "633 nm": 62, "650 nm": 62}, "permittivity_at_633_nm": {"ε1": -7.0, "ε2": 21}, "interband_ε2": {"0.5 eV": 152, "0.75 eV": 95, "1 eV": 55, "1.25 eV": 36, "1.5 eV": 30, "2 eV": 21, "3 eV": 12, "5 eV": 5.1}, "plasmonic_quality_−ε1/ε2_at_633_nm": 0.33, "colour_CIELAB": {"L*": 82, "a*": 1, "b*": 0, "C*": 1}, "sunlight_absorbed_by_an_opaque_piece_percent": 32, "daylight_through_a_10_nm_film_percent": 21, "width_of_hyperbolic_range_eV": 0.0, "absorption_of_a_small_sphere_in_water_um2_per_um3": {"400 to 700 nm": 15, "700 to 1350 nm": 3.8}, "mean_interband_ε2_from_800_to_2500_nm": 67}, "ground_state": {"method": "r²SCAN", "program": "dft", "energy_above_hull_meV_per_atom": 72, "magnetic_order": "none"}, "notes_on_the_results": {"notes": ["The free electrons' plasma energy is 2.82 eV (2.8 along a, 2.7 along b and 2.9 along c). The mean ε₁ first rises through zero at 0.20 eV, but with an ε₂ of 313 that is too damped to count as a plasmon. The lowest zero that is sharp, or has little loss, is the plasmon at 19.48 eV.", "The mean ε₂ of the transitions between bands is already over 1 at 0.3 eV, the lowest energy that is looked at, so no onset is given. A clear window, in which it stays under 1 just above the plasmon, is looked for only where the plasmon lies under 5 eV.", "At 633 nm, depending on the polarisation, it reflects 64% along a, 62% along b and 59% along c, a contrast of 5 points.", "The absorption of a small sphere of it in water has no strong, clear peak between 0.5 and 5 eV, but rises to 83 μm² per μm³ by 5 eV. The sphere's plasmon needs ε₁ near −3.5 and a small ε₂.", "From 7.24 eV to 7.64 eV, ε₁ is negative for one polarisation and positive for another, and that is the widest of several such stretches. But to count as hyperbolic it has to be larger in size than ε₂ in both, and no such range is 0.05 eV wide. Within that stretch it comes nearest at 7.34 eV, where ε is −0.02 + 4.0i along a, 0.12 + 3.8i along b and −0.13 + 4.1i along c."]}, "run_times": {"this_property": ["r²SCAN single point with independent-particle optics (16 atoms, 252 k-points, 126-point k-mesh for the optics, 242 bands, k·p interpolation between the k-points): 4.7 min on 4 vCPUs (Intel Xeon)."]}}